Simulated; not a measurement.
{"formula": "WIrZn", "space_group": "P4/nmm", "property": "Mössbauer parameters", "of": {"nucleus": "193Ir"}, "method": {"name": "r²SCAN", "program": "dft", "known_error": "These runs use's own PAW data, which differ from the ground state's."}, "notes": ["Spin–orbit coupling is left out, which can move the gradients at and beside W and Ir. In our tests it moved some heavy elements' by next to nothing, and Bi's in Bi₂Se₃ by over half.", "The line was fitted to shifts from −2.26 to +0.26 mm/s, so one outside that range may be further off."], "values": {"sites": {"Ir": {"isomer_shift_mm_per_s": 0.33, "quadrupole_splitting_mm_per_s": 1.16, "Vzz_1e21_V_per_m2": 7.5, "asymmetry": 0, "Vzz_axis": "along c"}}}, "structure": {"origin_choice": 2, "cell": {"a": 2.814, "c": 11.009}, "sites": [["W", "2c", 0.25, 0.25, 0.0978], ["Ir", "2c", 0.25, 0.25, 0.7385], ["Zn", "2c", 0.25, 0.25, 0.419]], "relaxed_in": "r²SCAN", "starting_structure": "a calculated one from the Alexandria database"}, "ground_state": {"method": "r²SCAN", "program": "dft", "energy_above_hull_meV_per_atom": 47, "magnetic_order": "none"}, "notes_on_the_results": {"notes": ["The parameters are for atoms at rest. Velocities are for the γ ray of 73 keV. The splitting has the sign of eQVzz, for the ground level's tabulated quadrupole moment Q of +751 mb (Stone, IAEA, INDC(NDS)-0833, 2021).", "By Löwdin's projections in the DFT code, Ir's d orbitals hold 8.14 electrons, and dxy + dx²−y² − (dxz + dyz)/2 − dz² is −0.09, with z along the axis of Vzz. These counts move charge from anions to cations, so they compare only between sites with like neighbours, and to about 0.03 electron. A positive imbalance makes Vzz more positive, but uneven p orbitals, which aren't counted, often outweigh it.", "The isomer shift is against Ir metal, from the density at the nucleus by a straight line that is fitted to the measured shifts of 7 sites. So few sites make the known error itself unsure, and five of them are complex ions, which we calculated in salts of our own choice."]}, "run_times": {"this_property": ["r²SCAN single point with electric field gradients (6 atoms, 4,410 k-points): 23 s on 4 vCPUs (Intel Xeon).", "r²SCAN single point with electric field gradients on a coarser k-mesh as a check (6 atoms, 2,048 k-points): 38 s on 4 vCPUs (Intel Xeon).", "r²SCAN single point (6 atoms, 972 k-points): 16 s on 4 vCPUs (AMD EPYC).", "Together these used 5.1 vCPU-minutes."]}}